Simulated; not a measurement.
{"kind": "a ferroelectric domain wall in a random alloy", "material": "Al₀.₈₇₀Sc₀.₁₃₀N", "phase": "wurtzite (P6₃mc), whose non-polar parent has flat hexagonal layers. That phase is assumed, and needn't be the stable one, nor switch in practice", "condition": "on its own relaxed lattice", "wall": "180° wall on (10-10), the zigzag inversion boundary IDB*", "method": "Plane-wave PAW DFT at 0 K, with no applied field and no zero-point energy, in the DFT code, whose builds are named with the runs below. The main method is r²SCAN+rVV10, on whose forces the structures were relaxed. The periodic cell has 216 sites and two walls, and is 25 Å long. It holds one random arrangement (number 1), with the guests spread evenly over the planes, and its lattice is the single domain's, relaxed in the host's shape. The wall's energy is the mean of four walls, from two cells in which the domains have changed places, so that the alloy's local preference for either domain cancels. One wall was then put at four places, 2.7 Å apart, which climbing elastic bands join, with the wall held flat, so that all the rows of atoms in one plane reverse together. A wall that moves row by row meets lower barriers. The learned potential PET-MAD proposed starts and steps. It relaxed 6 shaken copies of each single domain, 11 of each place of the wall and several starting paths for each band, and DFT tried the lowest. A copy of a single domain in which a row had reversed wasn't counted, though in a rich alloy one can be lower. The values in r²SCAN, PBEsol, LDA and HSE06 are single points on the main method's structures, stretched as each one's lattice of the pure host is, which tend to agree better than separate relaxations would. In a rich alloy the pure host's stretch leaves the other methods under stress. The DFT code's energies are on a shifted 2×2×1 k-mesh, at a cutoff of 540 eV (510 in HSE06). Its search for lower electronic states was on for each of those points, which were closed shells, without spin.", "numerical_checks": "One arrangement in a small cell is only a sample. Along one series of AlScN the wall's energy strayed from a smooth trend by up to about 20%. Barriers hold only for the cell that is named, since in AlN eight lone defects' effects on one changed by 100% of their mean size, on average, in a cell of twice the area.", "series": ["The 180° wall on (10-10), the zigzag inversion boundary IDB*, in AlN alloyed with Sc, in arrangement 1, changing the share of its Al that is replaced", "The 180° wall on (10-10), the zigzag inversion boundary IDB*, in AlN with about 12% of its Al replaced, in arrangement 1, changing the guests"], "lab_check": "No measured barrier or binding energy was found, nor any directly measured wall energy, so those are unchecked. The main method met five of six marks on walls' structure and gap, which were set beforehand. At GaN's (10-10) wall one domain's Ga layers lie 7.5 pm along c from the other's N layers, against a measured 8 ± 1 (7% less), and the wall expands by 4.7 pm, against 0 ± 4, which is the miss (1.7% of the planes' spacing; Labat et al., doi:10.1021/acsnano.5b03857). That plane is lower than (11-20), as is seen. The gap there is unchanged within 0.4%, where luminescence suggests a fall of 0.55% (arXiv:1607.04036). That met its mark only barely, so small changes of a gap shouldn't be trusted. In GaN with 31% Sc, the steps between facing columns are 2% larger for the metals, and 15% smaller for N, than those imaged in a film that its authors modelled at that share (arXiv:2312.08645).", "wall_energy_mJ_per_m2": {"r²SCAN+rVV10": 210, "r²SCAN": 200, "PBEsol": 202, "LDA": 212, "HSE06": 199}, "mean_barrier_of_the_three_steps_in_both_directions_mJ_per_m2": {"r²SCAN+rVV10": 504, "r²SCAN": 504, "PBEsol": 456, "LDA": 480, "HSE06": 498}, "agreement": "The methods agree on the sign of the wall's energy, and span 6% of the largest value. The methods agree on the sign of the mean barrier to one step of the wall, and span 10% of the largest value.", "frame": "The wall lies in the xy plane, with the domain A above it and B below, and a step moves it upwards, so that B grows. From the non-polar parent, A's cations are shifted against its anions towards +x, and B's towards −x, and at a 90° wall both towards +z as well. A row is a line of atoms along x.", "steps": [{"band": 1, "cations_in_the_rows_that_reverse": {"Al": 11, "Sc": 1}, "barrier_upwards_and_downwards_eV": {"r²SCAN+rVV10": [2.866, 2.967], "r²SCAN": [2.872, 2.973], "PBEsol": [2.614, 2.705], "LDA": [2.706, 2.798], "HSE06": [2.834, 2.937]}}, {"band": 2, "cations_in_the_rows_that_reverse": {"Al": 10, "Sc": 2}, "barrier_upwards_and_downwards_eV": {"r²SCAN+rVV10": [2.87, 3.051], "r²SCAN": [2.882, 3.056], "PBEsol": [2.599, 2.761], "LDA": [2.688, 2.861], "HSE06": [2.831, 3.006]}}, {"band": 3, "cations_in_the_rows_that_reverse": {"Al": 11, "Sc": 1}, "barrier_upwards_and_downwards_eV": {"r²SCAN+rVV10": [3.194, 2.966], "r²SCAN": [3.193, 2.972], "PBEsol": [2.904, 2.701], "LDA": [3.016, 2.802], "HSE06": [3.144, 2.921]}}], "in_r²SCAN+rVV10": {"lattice_Å": {"a": 3.162, "c": 4.999}, "shift_between_the_domains_as_a_share_of_the_pure_host's": 0.975, "wall's_area_in_the_cell_Å2": 94.8, "pure_host's_wall_energy_mJ_per_m2": 257, "bonds_and_charges": {"about": "An ion's neighbours are the counter-ions within 1.27 times the mean of its three shortest bonds.", "in_a_single_domain": {"Al": {"ions_by_number_of_neighbours": {"4": 94}, "shortest_mean_longest_bond_Å": [1.845, 1.898, 1.968], "least_and_most_Bader_charge": [2.49, 2.5]}, "N": {"least_and_most_Bader_charge": [-2.5, -1.97]}, "Sc": {"ions_by_number_of_neighbours": {"4": 14}, "shortest_mean_longest_bond_Å": [1.995, 2.058, 2.157], "least_and_most_Bader_charge": [1.87, 1.91]}}, "within_2.9_Å_of_the_walls": {"Al": {"ions_by_number_of_neighbours": {"4": 41}, "shortest_mean_longest_bond_Å": [1.838, 1.892, 2.011], "least_and_most_Bader_charge": [2.49, 2.5]}, "N": {"least_and_most_Bader_charge": [-2.51, -2.17]}, "Sc": {"ions_by_number_of_neighbours": {"4": 7}, "shortest_mean_longest_bond_Å": [2.018, 2.064, 2.233], "least_and_most_Bader_charge": [1.87, 1.91]}}}}, "gap_on_the_k-mesh,_which_misses_Γ,_in_a_single_domain_and_with_the_walls_eV": {"r²SCAN+rVV10": [4.64, 4.51], "HSE06": [5.57, 5.46]}, "structure_in_r²SCAN+rVV10": {"about": "The atoms within 2.9 Å of the plane where the domains were joined, in Å.", "cell": [[9.999, 0.0, 0.0], [0.0, 9.486, 0.0], [0.054, 1.588, 24.698]], "atoms": ["Al -0.361 6.257 -1.832", "N 2.759 6.315 -1.700", "Al -0.334 0.050 -1.849", "N 2.705 -0.014 -1.783", "Al -0.360 3.174 -1.819", "N 2.741 3.188 -1.830", "Al 4.645 6.306 -1.759", "N 7.762 6.152 -1.894", "Al 4.630 0.026 -1.766", "N 7.805 0.164 -1.916", "Al 4.634 3.160 -1.831", "N 7.745 3.157 -1.873", "Al 2.121 7.882 -0.934", "N 0.117 7.899 -0.950", "Al 2.142 1.623 -0.975", "N 0.226 1.600 -0.963", "Al 2.190 4.727 -0.897", "N 0.260 4.727 -0.922", "Sc 7.311 7.927 -0.968", "N 5.186 7.913 -0.920", "Al 7.158 1.626 -0.983", "N 5.220 1.607 -0.923", "Al 7.106 4.666 -1.002", "N 5.185 4.716 -0.940", "Al 0.305 7.880 0.970", "N 2.201 7.783 0.913", "Al 0.313 1.628 0.934", "N 2.212 1.731 0.885", "Al 0.374 4.729 0.979", "N 2.292 4.731 0.989", "Al 5.334 7.931 0.975", "N 7.243 8.023 1.059", "Al 5.370 1.599 0.959", "N 7.305 1.595 0.901", "Al 5.299 4.696 0.942", "N 7.203 4.581 0.847", "Sc 2.761 9.509 1.829", "N -0.187 9.506 1.855", "Al 2.852 3.180 1.849", "N -0.256 3.175 1.850", "Al 2.856 6.297 1.831", "N -0.151 6.301 1.876", "Al 7.870 9.574 1.838", "N 4.819 9.517 1.831", "Al 7.848 3.134 1.800", "N 4.745 3.143 1.854", "Sc 7.780 6.242 1.842", "N 4.783 6.314 1.827"]}, "run_times": ["r²SCAN+rVV10 relaxation of the unit cell, with starts or steps proposed by the learned potential PET-MAD, and its Berry phases (4 atoms): 26 s on 8 vCPUs (AMD EPYC).", "r²SCAN+rVV10 relaxations and elastic bands of a clean wall in the DFT code, with starts or steps proposed by the learned potential PET-MAD (36 atoms): 259 s on 8 vCPUs (AMD EPYC).", "r²SCAN+rVV10 single points, with a search for lower electronic states, 2 runs (36 to 216 atoms): 39 to 1,553 s each on 8 vCPUs (AMD EPYC).", "r²SCAN+rVV10 relaxations of the alloy's two single domains, in the DFT code, with starts or steps proposed by the learned potential PET-MAD (216 atoms): 274 s on 8 vCPUs (AMD EPYC).", "r²SCAN+rVV10 relaxations of the alloy with the wall at one place, in the DFT code, with starts or steps proposed by the learned potential PET-MAD, 5 runs (216 atoms): 160 to 185 s each on 8 vCPUs (AMD EPYC).", "r²SCAN+rVV10 elastic bands of one step of the wall, in the DFT code, with starts or steps proposed by the learned potential PET-MAD, 3 runs (216 atoms): 1,106 to 1,257 s each on 8 vCPUs (AMD EPYC).", "r²SCAN relaxation of the unit cell, with starts or steps proposed by the learned potential PET-MAD, and its Berry phases (4 atoms): 22 s on 8 vCPUs (AMD EPYC).", "r²SCAN single points, with a search for lower electronic states (216 atoms): 1,778 s on 8 vCPUs (AMD EPYC).", "PBEsol relaxation of the unit cell, with starts or steps proposed by the learned potential PET-MAD, and its Berry phases (4 atoms): 20 s on 8 vCPUs (AMD EPYC).", "PBEsol single points, with a search for lower electronic states (216 atoms): 325 s on 8 vCPUs (AMD EPYC).", "LDA relaxation of the unit cell, with starts or steps proposed by the learned potential PET-MAD, and its Berry phases (4 atoms): 17 s on 8 vCPUs (AMD EPYC).", "LDA single points, with a search for lower electronic states (216 atoms): 291 s on 8 vCPUs (AMD EPYC).", "HSE06 relaxation of the unit cell, with starts or steps proposed by the learned potential PET-MAD (4 atoms): 19 s on 8 vCPUs (AMD EPYC).", "HSE06 single points, with a search for lower electronic states (216 atoms): 125 s on one H200."]}